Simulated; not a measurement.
{"formula": "La3Y2Co2", "space_group": "C2/m", "property": "Bader charges", "method": {"name": "r²SCAN, with Bader's analysis of the density", "program": "our DFT code", "known_error": "In our tests on over 100 crystals, our DFT code's and VASP's mean charges of an element differed by 0.01 e in the median, and by about 0.3 e at most, in perchlorates, where our DFT code's match a calculation with all the electrons."}, "notes": ["Sites are numbered by element in the order of the structure's list, and are given only where an element's atoms differ by 0.05 e or more.", "A Bader charge is not an oxidation state: in a salt it's usually smaller, and in an alloy it also counts how the atoms share the space.", "Our own script averages the atoms' charges, and gives any maximum of the density on a bond between two like atoms of a non-metal or metalloid to those atoms.", "Electrons between the atoms, as in an electride, count as an atom's unless the density has a maximum there.", "The remaining notes are on the crystal's structure and ground state.", "r²SCAN puts the magnetic metals Cr, Fe and Co too low in energy beside many of their compounds, so one that has been made can seem unstable, most of all where that element is among its competing phases."], "caution": "The crystal's structure or ground state is in some doubt; see the notes after the results.", "structure": {"cell": {"a": 12.532, "b": 3.76, "c": 9.398, "beta": 117.16}, "sites": [["La", "2a", 0, 0, 0], ["La", "4i", 0.1125, 0, 0.4317], ["Y", "4i", 0.3258, 0, 0.1829], ["Co", "4i", 0.3169, 0, 0.7528]], "relaxed_in": "r²SCAN", "starting_structure": "a calculated one from the Alexandria database"}, "values": {"mean_charges_e": {"La": 0.66, "Y": 0.9, "Co": -1.89}, "charges_of_unlike_sites_e": {"La1": 0.72, "La2": 0.63}, "mean_basin_volumes_Å3": {"La": 29.5, "Y": 24.8, "Co": 29.4}}, "ground_state": {"method": "r²SCAN", "program": "our DFT code", "energy_above_hull_meV_per_atom": 83, "magnetic_order": "antiferromagnetic"}, "notes_on_the_results": {"notes": ["The remaining notes are on the crystal's structure and ground state.", "Only some starts reach its moments, and DFT often gives such a metal moments that the real one lacks, so this one's may not be real."]}, "run_times": {"this_property": ["Our DFT code, r²SCAN single point with Bader charges (7 atoms, 480 k-points, spin-polarised): 2.3 min on 16 vCPUs (AMD EPYC)."]}}